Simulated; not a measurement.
{"material": "amorphous Ge₄₅Sb₁₈Se₃₇", "family": "infrared chalcogenide glasses", "design": {"base": "Ge", "second": "Sb", "second_percent": 18, "third": "Se", "third_percent": 37, "fourth": null, "fourth_percent": 0}, "nominal_atomic_percent": {"Ge": 45.0, "Sb": 18.0, "Se": 37.0}, "method": "One cell of this glass, which learned potentials quenched from the melt and DFT then relaxed. One cell's values scatter about the glass's. The melts were cooled under a load, which was chosen to bring six trial glasses near their measured densities. So fast a quench leaves more disorder than a real glass has, and the composition may really crystallise or unmix. VASP then calculated the cells in r²SCAN+rVV10 at one k-point, without spin. A cell counts as relaxed if no force is over 0.15 eV/Å. A learned potential proposes how the ions follow a strain or a field, and directions in which it slides are pinned. That can leave one cell's modulus a fifth too high. The moduli are Voigt's averages, an upper bound. Neighbours are counted within 0.4 Å of the sum of their covalent radii but not across four-membered rings, and their means are over the atoms. The mean bond length averages each kind of bond's median. The formation energy is from the elements' crystals and molecules, whose runs had their own cutoff and k-meshes, with no correction. The electrons' responses are plain r²SCAN's. The spectrum is of independent electrons on a finer mesh, with the empty bands raised by HSE06's shift. Tauc's line is fitted where α is 100,000 to 400,000 per cm. The index is at 1550 nm, from that spectrum alone. The index leaves out the defects' absorption, below the Tauc gap or under 0.25 eV in r²SCAN. A nearly gapless cell's index can be a fifth from the others'.", "check_against_measurements": {"summary": "Against measurements on chalcogenide films and glasses, this method's mean error, and its root-mean-square error in a change, were: density 3% low and 4% (32 cases, and 1 with no value); Young's modulus 14% low and 20% (32 cases); index 7% high and 11% (18 cases); dielectric constant κ 4% high and 24% (8 cases, and 2 with no value); Tauc gap 22% low and 29% (27 cases). Over amorphous materials of all sorts, they were 1% high and 2% for 50 bond lengths, and 1% high and 13% for 53 coordination numbers. Between like materials the Tauc gap did no better than predicting no change. There were too few cases to judge dielectric constant κ. No formation energy or thermal conductivity was compared.", "properties": {"density": {"bar": "met", "least_change_taken_as_resolved": "10%"}, "Young's modulus": {"bar": "missed, with an error in a change of 20%, against a bar of 13% and 44% for predicting no change", "least_change_taken_as_resolved": "22%"}, "refractive index": {"bar": "missed, with an error in a change of 11%, against a bar of 3.5% and 22% for predicting no change", "least_change_taken_as_resolved": "13%"}, "mean bond length": {"bar": "missed, with an error in a change of 2.7% among films, against a bar of 2% and 22% for predicting no change", "least_change_taken_as_resolved": "4%"}, "mean coordination number": {"bar": "missed, with an error in a change of 13% (15% among films), against a bar of 10% and 69% for predicting no change", "least_change_taken_as_resolved": "17%"}}, "failed": {"Tauc gap, between like materials": "an error in a change of 29%, against a bar of 9% and 24% for predicting no change"}}, "atoms_in_the_cell": {"Ge": 45, "Sb": 18, "Se": 37}, "density_g_per_cm3": 5.139, "youngs_modulus_gpa": 36.307, "mean_coordination": 3.08, "mean_bond_length_angstrom": 2.549, "formation_energy_ev_per_atom": -0.037, "bulk_modulus_gpa": 26.154, "shear_modulus_gpa": 14.309, "failures": [], "structure_from_the_learned_potential": {"cubic_cell_side_angstrom": 13.933, "positions_angstrom": {"Ge": [[10.459, 1.393, 9.187], [4.354, 4.276, 4.33], [5.958, 5.682, 0.973], [13.706, 8.636, 10.805], [0.835, 0.109, 3.288], [10.028, 6.942, 2.884], [2.229, 1.011, 13.849], [11.266, 10.845, 3.296], [10.556, 0.938, 11.649], [5.568, 3.219, 0.789], [4.306, 12.654, 1.966], [2.38, 0.063, 10.937], [4.075, 10.583, 8.746], [12.855, 13.906, 12.209], [8.283, 0.622, 12.657], [0.764, 5.423, 11.953], [4.621, 3.087, 10.803], [13.045, 8.225, 2.261], [3.739, 2.884, 13.088], [0.76, 12.744, 13.804], [12.823, 5.492, 5.725], [7.611, 1.34, 3.064], [11.583, 3.347, 2.768], [1.28, 9.042, 8.928], [5.357, 12.66, 9.498], [9.433, 10.736, 13.755], [9.072, 7.861, 9.925], [6.758, 11.022, 11.502], [4.55, 6.363, 12.982], [7.726, 2.022, 0.699], [1.887, 2.042, 2.18], [4.567, 9.51, 6.504], [8.204, 11.078, 8.012], [4.383, 10.806, 12.862], [9.049, 4.852, 8.033], [0.178, 2.41, 10.238], [3.451, 8.524, 12.361], [0.696, 5.585, 3.996], [10.788, 9.793, 9.766], [12.501, 1.037, 5.931], [12.109, 7.198, 7.707], [7.625, 3.468, 4.494], [10.854, 5.018, 4.39], [4.264, 2.427, 2.759], [11.411, 1.113, 3.689]], "Sb": [[1.368, 7.466, 6.805], [11.902, 3.619, 9.081], [1.648, 7.832, 2.913], [0.085, 4.063, 1.83], [2.604, 3.038, 9.013], [5.315, 0.277, 3.996], [7.568, 6.243, 4.537], [5.668, 5.532, 10.69], [7.645, 11.234, 4.396], [9.715, 3.761, 0.856], [5.006, 6.659, 3.313], [5.713, 3.248, 6.379], [8.394, 6.32, 0.054], [11.021, 3.531, 12.237], [1.037, 9.727, 5.022], [13.675, 3.243, 6.886], [6.531, 1.114, 10.634], [13.663, 2.519, 12.872]], "Se": [[7.925, 9.097, 12.662], [6.747, 5.576, 7.099], [9.612, 10.903, 6.081], [12.435, 6.696, 10.164], [11.149, 13.755, 7.499], [7.54, 12.455, 13.565], [12.662, 13.729, 2.145], [1.773, 11.248, 8.356], [9.657, 3.448, 5.873], [1.952, 12.112, 2.348], [2.651, 5.012, 13.687], [0.504, 13.549, 5.594], [3.456, 0.059, 8.653], [11.872, 6.482, 1.166], [6.694, 9.073, 5.517], [1.053, 7.958, 12.768], [8.126, 2.032, 8.805], [2.112, 11.607, 12.005], [3.913, 7.227, 6.599], [9.34, 13.891, 3.939], [7.931, 4.808, 11.87], [12.421, 9.634, 7.847], [12.24, 10.309, 11.597], [3.61, 8.43, 9.918], [7.153, 9.191, 9.021], [2.176, 5.498, 9.924], [4.477, 13.843, 13.832], [2.232, 4.342, 5.339], [8.977, 10.095, 2.351], [0.01, 13.901, 9.935], [9.715, 7.228, 7.381], [11.601, 8.423, 4.248], [6.609, 12.698, 7.404], [9.597, 11.907, 9.765], [3.429, 10.729, 4.849], [12.62, 10.304, 1.266], [4.75, 10.396, 1.299]]}}, "structure_relaxed_by_dft": {"cubic_cell_side_angstrom": 13.939, "positions_angstrom": {"Ge": [[10.639, 1.423, 9.12], [4.381, 4.233, 4.264], [6.02, 5.676, 1.01], [13.654, 8.796, 11.19], [0.922, 0.035, 3.148], [10.025, 6.753, 2.85], [2.263, 1.065, 13.67], [11.103, 10.76, 3.388], [10.709, 0.969, 11.588], [5.579, 3.242, 0.618], [4.351, 12.717, 1.887], [2.342, 0.029, 10.86], [3.998, 10.425, 8.987], [13.112, 0.17, 12.025], [8.372, 0.704, 12.535], [0.38, 5.717, 12.331], [4.726, 3.26, 10.628], [12.985, 8.215, 2.326], [3.721, 3.006, 12.907], [0.712, 12.781, 13.633], [12.865, 5.66, 5.715], [7.69, 1.313, 2.94], [11.628, 3.292, 2.709], [0.712, 9.143, 8.907], [5.158, 12.758, 9.67], [9.324, 10.726, 13.832], [9.08, 7.853, 10.06], [6.739, 11.137, 11.477], [4.575, 6.459, 13.088], [7.747, 2.077, 0.582], [1.92, 2.002, 2.047], [4.54, 9.355, 6.74], [8.067, 11.064, 8.062], [4.438, 10.869, 12.85], [9.103, 4.72, 8.104], [0.597, 3.18, 10.109], [3.459, 8.599, 12.465], [0.658, 5.492, 3.927], [10.742, 9.844, 9.886], [12.592, 1.033, 5.806], [12.161, 6.805, 8.217], [7.733, 3.344, 4.491], [10.966, 4.938, 4.363], [4.292, 2.454, 2.601], [11.456, 1.029, 3.569]], "Sb": [[1.325, 7.311, 6.995], [12.022, 3.751, 8.941], [1.588, 7.791, 2.932], [0.106, 4.001, 1.753], [2.984, 2.778, 8.583], [5.352, 0.318, 3.868], [7.659, 6.117, 4.552], [5.731, 5.77, 10.714], [7.439, 11.07, 4.471], [9.823, 3.731, 0.726], [5.105, 6.651, 3.355], [5.761, 3.134, 6.313], [8.484, 6.275, 0.13], [11.053, 3.616, 12.063], [1.053, 9.571, 5.175], [13.696, 3.264, 6.74], [6.622, 1.237, 10.477], [13.742, 2.774, 12.696]], "Se": [[7.755, 9.192, 12.639], [6.789, 5.439, 7.079], [9.463, 11.016, 6.112], [12.168, 6.926, 11.109], [11.354, 13.767, 7.464], [7.562, 12.569, 13.509], [12.756, 13.722, 1.979], [1.753, 11.166, 8.296], [9.772, 3.362, 5.855], [2.102, 12.043, 2.366], [2.704, 5.049, 13.751], [0.578, 13.56, 5.461], [3.307, 0.211, 8.336], [11.902, 6.472, 1.125], [6.679, 8.894, 5.64], [1.09, 8.332, 13.139], [8.268, 1.771, 8.532], [2.095, 11.629, 11.902], [3.878, 7.055, 6.868], [9.383, 13.771, 3.702], [7.881, 4.797, 11.88], [12.35, 9.507, 7.951], [12.144, 10.584, 11.683], [3.448, 8.264, 10.105], [7.142, 9.107, 9.083], [1.522, 5.452, 10.171], [4.497, 13.886, 13.743], [2.26, 4.327, 5.302], [8.83, 10.033, 2.415], [0.104, 13.92, 9.829], [9.801, 7.094, 7.558], [11.458, 8.316, 4.263], [6.348, 12.578, 7.492], [9.545, 11.95, 9.717], [3.463, 10.479, 4.953], [12.591, 10.338, 1.422], [4.962, 10.494, 1.303]]}}, "run_times": ["melt and quench on a learned NEP in LAMMPS, and an anneal on PET-MAD-S 1.6, 6 runs (100 atoms): 1,100 to 1,504 s each on 4 vCPUs (AMD EPYC).", "r²SCAN+rVV10 relaxation in VASP, 6 runs (100 atoms): 547 to 1,253 s each on 16 vCPUs (AMD EPYC, Intel Xeon).", "r²SCAN response to a field in VASP, with no result: 120 s on 16 vCPUs (AMD EPYC).", "r²SCAN+rVV10 elastic constants in VASP, 6 runs (100 atoms): 583 to 1,071 s each on 16 vCPUs (AMD EPYC, Intel Xeon).", "HSE06 levels in VASP, 4 runs (100 atoms): 107 to 168 s each on 16 vCPUs (AMD EPYC, Intel Xeon).", "r²SCAN optical spectrum in VASP, 4 runs (100 atoms): 533 to 1,524 s each on 16 vCPUs (AMD EPYC).", "r²SCAN response to a field in VASP, 3 runs (100 atoms): 3,348 to 4,710 s each on 16 vCPUs (AMD EPYC).", "r²SCAN+rVV10 force constants in VASP, 3 runs (100 atoms): 516 to 1,012 s each on 16 vCPUs (AMD EPYC)."]}